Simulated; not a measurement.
{"formula": "K3Li2NbF9", "space_group": "P-3m1", "property": "magnetic ordering temperature, exchange couplings and magnons", "method": {"name": "r²SCAN fit to collinear orders' energies, with a classical Monte Carlo", "program": "The DFT code and UppASD 6.0.2", "known_error": "On insulators in our tests, it came within a quarter of the measured ordering temperature for 8 of 17, and was mostly too high."}, "notes": ["These values belong to the calculated collinear order, which may well not be the real one, and another order would have others.", "The couplings are from the energies of collinear orders, with the relaxed crystal held. 6 runs were made, in cells of up to 30 atoms. The k-meshes have 45 to 50 points.", "The model leaves out anisotropy, which can hold a collinear order against a small gain.", "The Curie–Weiss temperature is much rougher than an ordering temperature, and can have the wrong sign where couplings compete.", "A coupling's neighbours are the number of such pairs that an atom of its first site has, on average.", "With the same couplings, quantum spins S would have mean-field and Curie–Weiss temperatures (S + 1)/S times as large as these classical ones.", "The remaining notes are on the crystal's structure and ground state.", "r²SCAN can choose the wrong magnetic order, or give one to a crystal that really has none."], "caution": "Some of these results are doubtful; see the notes after them.", "structure": {"cell": {"a": 5.766, "c": 7.131}, "sites": [["K", "1a", 0, 0, 0], ["K", "2d", "1/3", "2/3", 0.2887], ["Li", "2d", "1/3", "2/3", 0.8778], ["Nb", "1b", 0, 0, 0.5], ["F", "3e", 0.5, 0, 0], ["F", "6i", 0.1664, 0.8336, 0.6503]], "relaxed_in": "r²SCAN", "starting_structure": "a calculated one from the Alexandria database"}, "values": {"curie_temperature_K": null, "mean_field_temperature_K": null, "curie_weiss_temperature_K": -0.54, "model_keeps_the_order": false, "magnon_bandwidth_meV": null, "mean_spins_with_what_they_induce_μB": {"Nb": 1.0}, "chief_couplings": [{"pair": "Nb–Nb", "distance_Å": 5.77, "neighbours": 6, "J_meV": -0.02}, {"pair": "Nb–Nb", "distance_Å": 7.13, "neighbours": 2, "J_meV": -0.02}, {"pair": "Nb–Nb", "distance_Å": 9.17, "neighbours": 12, "J_meV": 0.0}]}, "ground_state": {"method": "r²SCAN", "program": "dft", "energy_above_hull_meV_per_atom": 42, "magnetic_order": "ferromagnetic", "kind_of_order_is_decided_in_this_method": false}, "notes_on_the_results": {"notes": ["They are fitted to E = −Σ J e·e over pairs of unit vectors, so a positive J favours parallel spins. There are 3 couplings, out to 9.2 Å, which take in those of longer bonds. They have as many terms as there are energies, so nothing tests the fit. One of the orders lies 0.10 meV per spin below the calculated order.", "All of one atom's couplings add up to: Nb −0.14 meV.", "Cooled in UppASD, the model ends in a spiral with a period of about 7.4 Å, 0.11 meV per spin below this order. In that state the Nb–Nb pairs at 5.77 Å that are parallel in this order have a mean cosine of −0.50, and the Nb–Nb pairs at 7.13 Å that are parallel in this order have a mean cosine of −1.00.", "In a classical Monte Carlo (UppASD) the cooled state orders at 0.20 K, against 0.34 K in mean field. Since that state isn't the collinear order that was calculated, neither of its temperatures is given as a value.", "The remaining notes are on the crystal's structure and ground state.", "The magnetic order is undecided, since the lowest states are too close to rank with confidence.", "Without a U, the gap in r²SCAN of a compound with moments on an open d shell can be several times too narrow."]}, "run_times": {"this_property": ["r²SCAN single point, 6 runs (30 atoms, spin-polarised): from 7 s to 18 s (both of those: 48 k-points) on 16 vCPUs, summing to 77 s.", "UppASD, classical Heisenberg Monte Carlo temperature scan with the model's ground state (1 spin and 10 couplings per cell, supercells of some thousands of spins): 27 s on 16 vCPUs (AMD EPYC).", "Together these used 28 vCPU-minutes."]}}